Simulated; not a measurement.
{"formula": "CoNb4C2S4", "space_group": "P2/m", "property": "altermagnetism and spin splitting", "method": {"name": "r²SCAN", "program": "dft", "known_error": "Its classing of a given order agreed with a second analysis for all 137 antiferromagnets in our tests, so it is as sure as the calculated order and structure."}, "notes": ["The remaining notes are on the crystal's structure and ground state.", "r²SCAN can give a metal moments that are too large, or that the real one lacks, and can choose the wrong order.", "r²SCAN puts the magnetic metals Cr, Fe and Co too low in energy beside many of their compounds, so this crystal's energy above the hull may be too high."], "structure": {"cell": {"a": 5.753, "b": 3.326, "c": 8.63, "beta": 102.43}, "sites": [["Co", "1a", 0, 0, 0], ["Nb", "2m", 0.1146, 0, 0.3629], ["Nb", "2n", 0.3698, 0.5, 0.6357], ["C", "1f", 0, 0.5, 0.5], ["C", "1g", 0.5, 0, 0.5], ["S", "2m", 0.2763, 0, 0.8323], ["S", "2n", 0.2269, 0.5, 0.1682]], "relaxed_in": "r²SCAN", "starting_structure": "a calculated one from the Materials Project"}, "values": {"is_altermagnet": false, "largest_spin_moment_within_a_sphere_μB": 1.75}, "ground_state": {"method": "r²SCAN", "program": "dft", "energy_above_hull_meV_per_atom": 14, "magnetic_order": "antiferromagnetic"}, "notes_on_the_results": {"notes": ["In the calculated order, spins are opposed in all of the Co–Co pairs at 3.33 Å. The real crystal's pattern can be another.", "It isn't an altermagnet, since a translation takes one spin's atoms to the other's, which makes the two spins' bands the same at every k-point. None of the orders that were searched is one."]}}